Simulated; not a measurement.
{"formula": "SrZrO3", "space_group": "I4/mcm", "property": "point defect", "of": {"defect": "Zr on Sr's site"}, "method": {"name": "r²SCAN supercell at one k-point, searched from several starting structures in PBEsol, corrected for its size, and set against HSE06's band edges", "program": "VASP 6.6.1, with our DFT code for the band edges and the permittivity, our DFT code for the search for higher spins, and pydefect 0.10.1 for the correction", "known_error": "This sort of defect wasn't checked systematically, but donors' levels deeper than 0.1 eV were 0.4 eV from measured ones on average, and anion vacancies' 0.6 eV; formation energies were 0.5 eV off for Schottky and Frenkel pairs, nearly all in halides, and a like calculation of neutral oxygen vacancies was 0.8 eV off."}, "notes": ["Charges from +2 to 0 were calculated, in a supercell of 60 atoms whose images lie 10.0 Å apart. There, at one mean-value k-point, away from Γ, VASP relaxed ten defect structures with PBEsol, and then, with r²SCAN, the best at each charge that the defect held. A relaxation stops, often at its first step in the second functional, once it is predicted to gain under 4 meV more in the first or 8 meV in the second, and that gain is counted. One that runs out of steps may have up to 50 meV left. The size correction (after Kumagai and Oba) uses a static permittivity of 30 to 52 by axis.", "The remaining notes are on the crystal's structure and ground state.", "A real form can lie above another if it is made at high pressure or temperature. DFT can also misrank two forms, as r²SCAN puts rutile above anatase, and hcp Co above bcc.", "The gap in r²SCAN is typically 20 to 30% too narrow, by our tests."], "caution": "Some of these results are doubtful; see the notes after them.", "values": {"host_band_gap_eV": 5.22, "stable_charges": [2, 1, 0], "further_charges_may_be_stable": true, "transition_levels": [{"charges": "+2/+1", "above_valence_band_eV": 4.5, "below_conduction_band_eV": 0.72, "kind": "electron localised at the defect"}, {"charges": "+1/0", "above_valence_band_eV": null, "below_conduction_band_eV": null}], "formation_energy_with_fermi_level_at_valence_band_top_eV": {"+2": -7.05, "+1": -2.54, "0": 2.52}, "formation_energy_with_fermi_level_in_mid_gap_eV": -1.83, "growth_for_these_energies": {"favours_the_defect": "most", "chemical_potentials_from_elements_at_0_K_eV": {"Zr": -0.35, "Sr": -1.18}, "in_equilibrium_with": ["solid Sr₂Zr₇O₁₆ from the Materials Project", "solid ZrO (structure by analogy)"]}, "opposite_growth": {"chemical_potentials_from_elements_at_0_K_eV": {"Zr": -9.7, "Sr": -4.91}, "in_equilibrium_with": ["O₂ gas at 1000 K and 1 bar", "solid Sr₄Zr₃O₁₀ from the Materials Project"], "adds_to_formation_energy_eV": 5.61}, "unpaired_electrons": {"+2": 0, "+1": 1, "0": null}, "capture_of_a_carrier": {"charge_before": 1, "captures": "hole", "zero_phonon_line_eV": 4.5, "relaxation_energy_eV": 1.04, "mean_phonon_energy_meV": 56, "huang_rhys_factor": 18.5, "classical_barrier_to_nonradiative_capture_eV": 2.86, "emission_peak_if_radiative_eV": 3.46, "emission_width_at_300_K_eV": 0.64}}, "structure": {"cell": {"a": 5.771, "c": 8.358}, "sites": [["Sr", "4b", 0, 0.5, 0.25], ["Zr", "4c", 0, 0, 0], ["O", "4a", 0, 0, 0.25], ["O", "8h", 0.192, 0.692, 0]], "relaxed_in": "r²SCAN", "starting_structure": "a calculated one from the Materials Project"}, "ground_state": {"method": "r²SCAN", "program": "our DFT code", "energy_above_hull_meV_per_atom": 10, "magnetic_order": "none"}, "notes_on_the_results": {"notes": ["The perfect crystal gains by a distortion that a defect or a carrier set off in another calculation, so it is probably unstable at 0 K, and these numbers are for the undistorted form.", "Aligned by the mean electrostatic potential, HSE06's valence-band top lies 0.71 eV below r²SCAN's, and its conduction-band bottom 0.29 eV above r²SCAN's, whose gap is 4.22 eV with the supercell's settings. Unless it is said below, a deep level stays put while those edges move, so its depth changes by that edge's shift.", "At the level (+2/+1) the electron is localised on a single Zr (one with 6 O neighbours). Its energy is taken from the orbital that it fills, in the distorted cell with that orbital empty, since r²SCAN would spread it out, and moves with the conduction-band bottom from r²SCAN to HSE06. The level (+1/0) isn't settled, since if the localised electron comes out too deep, it comes out too near the conduction band. The crossing (+2/0) doesn't depend on that, and lies 4.78 eV above the valence-band top.", "At a charge of +2, it has 6 O at 2.15 to 2.29 Å, where Sr had 8 O at 2.61 to 2.89 Å (of which 2 O are now 3.62 Å away), and lies 0.4 Å off the site, and one O atom has moved 0.8 Å towards the defect's site. At a charge of 0, with two unpaired electrons and 70% of the atoms' spin on one Zr, it has 6 O at 2.24 to 2.43 Å, where Sr had 8 O at 2.61 to 2.89 Å (of which 3 O are now 3.73 to 3.87 Å away), and lies 1.0 Å off the site. At a charge of +1 the defect has the localised electron. 82% of its orbital is on one Zr. The Zr's 6 bonds to O, of 2.15 to 2.29 Å, lengthen by between 0.07 and 0.18 Å.", "Where a closed shell's last filled and first empty orbitals lay close in energy and were at least partly localised, our DFT code relaxed it in r²SCAN both without spin and as a triplet. For the charge of 0, where they lay 0.91 eV apart, the triplet was then relaxed in VASP too, and there it lies 0.11 eV lower than the closed shell, and so takes its place. So the spin at 0 is unsure in r²SCAN. No state with opposed spins and no net moment was sought.", "At a charge of +1 the defect can capture a hole from the valence-band top, which frees 4.50 eV. The atoms then move, by 2.3 amu^½ Å in mass-weighted distance, and give 1.04 eV to phonons, so the emission peaks at 3.46 eV. Of that relaxation, 0.45 eV is the correction for the cell's size, mostly for the ions' polarisation beyond it. The motion and its forces are only those within the cell. By the forces that set off that motion, the phonons' mean energy is 56 meV, and so the Huang–Rhys factor is 19. That makes the band 0.57 eV wide at half its height in the cold, and 0.64 eV at 300 K. The two states' parabolas cross 2.9 eV up, which is the classical barrier to capture without light. Any error in HSE06's gap passes into these energies. Stiff modes rule the phonons' mean energy, so the Huang–Rhys factor is a lower bound. The hole is taken from its band's edge, though by this method it first traps itself in this crystal, by 0.56 eV, which would lower the zero-phonon line by as much. In our tests in GaN, this method's emission peaks were 0.15 to 0.9 eV too low.", "Where Zr has a partly filled d or f shell, its levels are less sure, since r²SCAN misplaces such a shell. No run was made at a negative charge, since the search stops where PBEsol shows no level of the defect's own for more electrons, so such a state isn't ruled out.", "These numbers aren't settled, and are only for information. Counted from the valence-band top, the runs put the level (+1/0) at 5.06 eV.", "O₂ is taken as no richer than at 1000 K and 1 bar, and all else is at 0 K. With the Fermi level less than 3.52 eV above the valence-band top its energy is below zero, so it would form until it had pushed the Fermi level back.", "The charge +1 is stable by only 0.28 eV, which is within this method's error, so it may not be stable at all. Each charge's spin was chosen in PBEsol, unless a triplet was run as above, and at a k-point that splits degenerate levels, so a higher one may be the true one. Places off the site weren't searched at a charge of +2, and so small an ion may lie lower at one. Only the nearest neighbours are listed, so longer bonds may be left out. HSE06 often makes so wide a gap too narrow, by a few tenths of an eV or, in the widest, by over 2 eV, so levels may lie further from one edge or both than is given, and one just inside the true gap may be missed. The edges' error also passes into the formation energies of charged states, and of those with a shallow or localised carrier.", "The remaining notes are on the crystal's structure and ground state.", "The crystal lies 10 meV per atom above another structure of this formula, a measured one (COD 1528398) in space group Pnma."]}, "run_times": {"this_property": ["Our DFT code, r²SCAN single point (10 atoms, 75 k-points): 4 s on 4 vCPUs (AMD EPYC).", "Our DFT code, HSE06 single point with band energies (10 atoms, 75 k-points, bands at 3 k-points): 31 s on 16 vCPUs (AMD EPYC).", "Our DFT code, r²SCAN single point with band energies (10 atoms, 5×5×5 k-mesh, bands at 4 k-points): 5 s on 4 vCPUs (AMD EPYC).", "Our DFT code, r²SCAN DFPT Γ-point phonons, permittivity and Born charges with their ground state (10 atoms, 75 k-points, further k-points of its own for the field's response): 15 s on 16 vCPUs (AMD EPYC).", "pydefect, finite-size charge corrections, 13 runs: 2 to 3 s each on 4 vCPUs (AMD EPYC), summing to 28 s.", "Our DFT code, r²SCAN relaxation of a supercell's atoms, to compare its spins, 2 runs (60 atoms, 1 k-point): 54 s (2 steps) and 4.0 min (spin-polarised, 6 steps) on 4 vCPUs (Intel Xeon).", "Its runs, timed or not, include those on the perfect crystal, and any on an element, but not those behind its hull of competing phases."]}}